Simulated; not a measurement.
{"formula": "Au4AlSn5", "space_group": "C2/m", "property": "Bader charges", "method": {"name": "r²SCAN, with Bader's analysis of the density", "program": "our DFT code", "known_error": "In our tests on over 100 crystals, our DFT code's and VASP's mean charges of an element differed by 0.01 e in the median, and by about 0.3 e at most, in perchlorates, where our DFT code's match a calculation with all the electrons."}, "notes": ["Sites are numbered by element in the order of the structure's list, and are given only where an element's atoms differ by 0.05 e or more.", "A Bader charge is not an oxidation state: in a salt it's usually smaller, and in an alloy it also counts how the atoms share the space.", "Our own script averages the atoms' charges, and gives any maximum of the density on a bond between two like atoms of a non-metal or metalloid to those atoms.", "Electrons between the atoms, as in an electride, count as an atom's unless the density has a maximum there.", "The values leave out spin–orbit coupling."], "structure": {"cell": {"a": 18.194, "b": 4.17, "c": 6.953, "beta": 113.74}, "sites": [["Au", "4i", 0.1517, 0, 0.0654], ["Au", "4i", 0.4724, 0, 0.1932], ["Al", "2a", 0, 0, 0], ["Sn", "2c", 0, 0, 0.5], ["Sn", "4i", 0.3159, 0, 0.1894], ["Sn", "4i", 0.3611, 0, 0.673]], "relaxed_in": "r²SCAN", "starting_structure": "a calculated one from the Alexandria database"}, "values": {"mean_charges_e": {"Au": -1.08, "Al": 1.86, "Sn": 0.49}, "charges_of_unlike_sites_e": {"Au1": -1.03, "Au2": -1.13, "Sn1": 0.56, "Sn2": 0.44, "Sn3": 0.51}, "mean_basin_volumes_Å3": {"Au": 25.1, "Al": 7.3, "Sn": 26.8}}, "ground_state": {"method": "r²SCAN", "program": "our DFT code", "energy_above_hull_meV_per_atom": 126, "magnetic_order": "none"}, "run_times": {"this_property": ["Our DFT code, r²SCAN single point with Bader charges (10 atoms, 405 k-points): 30 s on 16 vCPUs (Intel Xeon)."]}}